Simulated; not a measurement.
{"formula": "Hf3Pd4As4", "space_group": "Pm", "property": "Seebeck coefficient against doping and temperature", "of": {"carriers": "holes"}, "method": {"name": "Boltzmann equation at a constant relaxation time, on HSE06's bands with spin–orbit coupling, as our own script fitted them to its levels and r²SCAN's", "program": "The DFT code and BoltzTraP2 26.3.1", "known_error": "In our tests on five undoped semimetals at 300 K, it had the wrong sign in two, and missed the measured coefficients by 8 to 79 μV/K, while it gave another, Fe₂VAl, a false gap of about 1 eV. In later tests with the DFT code on ScAs and WSi₂, whose bands overlap by over 1 eV, it had the right signs, and missed their small coefficients by up to 7 μV/K. Our only test on a doped crystal whose bands overlap by over 0.1 eV in r²SCAN was Cu₃SbSe₄, which is really a semiconductor, and there it missed measured coefficients by up to 370 μV/K."}, "notes": ["BoltzTraP2 interpolated the bands from 717 k-points that symmetry leaves distinct, and misses further points near the edges by about 1 meV.", "Each mass is that of one parabolic band with as many holes and the same conductivity or Seebeck coefficient. Those are of the holes alone, and count the undoped crystal's own among them.", "The values without an axis are for grains of all orientations side by side. In so low a symmetry the axes are the conductivity's principal ones, which are found anew at each doping and temperature.", "While one sign of carrier conducts, the coefficient depends on how the relaxation time changes with energy, and not on its length. The second set of values has scattering in proportion to the density of states, which in doped crystals missed measurements by more, nearly always falling short, and sometimes had the wrong sign. Among undoped semimetals it had the measured sign in CoSi, NbP, NbAs, TaAs and ScAs, but on r²SCAN's bands not in Fe₂VAl.", "Doping only moves the Fermi level in the static crystal's bands, which is crude at 10²¹ per cm³. Phonon drag and polarons are left out, and whether the crystal can be so doped or so heated isn't calculated."], "caution": "Some of these results are doubtful; see the notes after them.", "structure": {"cell": {"a": 6.593, "b": 3.894, "c": 7.689, "beta": 90.56}, "sites": [["Hf", "1a", 0, 0, 0], ["Hf", "1a", 0.4949, 0, 0.1302], ["Hf", "1b", 0.5782, 0.5, 0.5094], ["Pd", "1a", 0.4103, 0, 0.7562], ["Pd", "1a", 0.8945, 0, 0.3808], ["Pd", "1b", 0.1898, 0.5, 0.2571], ["Pd", "1b", 0.6767, 0.5, 0.8796], ["As", "1a", 0.2965, 0, 0.445], ["As", "1a", 0.818, 0, 0.6942], ["As", "1b", 0.27, 0.5, 0.9343], ["As", "1b", 0.7831, 0.5, 0.1934]], "relaxed_in": "r²SCAN", "starting_structure": "a calculated one from the Open Quantum Materials Database"}, "values": {"net_doping_per_cm3": [1e+18, 1e+19, 1e+20, 1e+21], "seebeck_coefficient_microvolt_per_K": {"300 K": [-13, -12, -7, 20], "600 K": [-7, -6, 3, 35], "900 K": [0, 1, 9, 42]}, "seebeck_coefficient_with_scattering_by_density_of_states_microvolt_per_K": {"300 K": [-1, -1, 6, -4], "600 K": [2, 2, 4, -2], "900 K": [3, 3, 3, -1]}, "seebeck_coefficient_by_axis_microvolt_per_K": {"best conducting": {"300 K": [-16, -16, -13, 31], "600 K": [-10, -9, 2, 50], "900 K": [3, 4, 15, 58]}, "second": {"300 K": [-4, -4, 5, 1], "600 K": [-1, 0, 11, 10], "900 K": [-3, -2, 7, 20]}, "third": {"300 K": [-21, -21, -16, 15], "600 K": [-14, -15, -10, 25], "900 K": [-3, -3, -2, 26]}}, "conductivity_over_relaxation_time_1e18_per_ohm_m_s": {"300 K": [21, 21, 20, 40], "600 K": [23, 23, 22, 38], "900 K": [25, 25, 25, 36]}, "conductivity_over_relaxation_time_by_axis_1e18_per_ohm_m_s": {"best conducting": {"300 K": [31, 31, 29, 66], "600 K": [33, 33, 33, 63], "900 K": [37, 37, 38, 61]}, "second": {"300 K": [22, 22, 22, 35], "600 K": [24, 24, 24, 33], "900 K": [25, 25, 25, 32]}, "third": {"300 K": [9.9, 9.9, 9.1, 18], "600 K": [11, 11, 11, 17], "900 K": [12, 12, 12, 16]}}, "undoped_seebeck_coefficient_microvolt_per_K": {"300 K": -13, "600 K": -7, "900 K": 0}, "undoped_seebeck_coefficient_with_scattering_by_density_of_states_microvolt_per_K": {"300 K": -1, "600 K": 2, "900 K": 3}, "undoped_seebeck_coefficient_by_axis_microvolt_per_K": {"best conducting": {"300 K": -16, "600 K": -10, "900 K": 3}, "second": {"300 K": -5, "600 K": -1, "900 K": -3}, "third": {"300 K": -21, "600 K": -14, "900 K": -3}}, "undoped_conductivity_over_relaxation_time_1e18_per_ohm_m_s": {"300 K": 21, "600 K": 23, "900 K": 25}, "undoped_conductivity_over_relaxation_time_by_axis_1e18_per_ohm_m_s": {"best conducting": {"300 K": 31, "600 K": 33, "900 K": 37}, "second": {"300 K": 22, "600 K": 24, "900 K": 25}, "third": {"300 K": 9.9, "600 K": 11, "900 K": 12}}, "undoped_carriers_of_each_sign_per_cm3": {"300 K": 1.7e+20, "600 K": 2e+20, "900 K": 2.6e+20}, "fermi_level_below_the_valence_band_top_eV": {"300 K": [0.24, 0.25, 0.27, 0.5], "600 K": [0.25, 0.25, 0.28, 0.49], "900 K": [0.25, 0.25, 0.28, 0.48]}, "conductivity_mass_in_electron_masses": {"300 K": [0.39, 0.4, 0.42, 0.7], "600 K": [0.43, 0.44, 0.46, 0.76], "900 K": [0.51, 0.51, 0.54, 0.83]}, "seebeck_mass_in_electron_masses": {"300 K": [0.37, 0.37, 0.41, 0.65], "600 K": [0.47, 0.47, 0.51, 0.64], "900 K": [0.54, 0.54, 0.56, 0.63]}, "highest_power_factor_over_relaxation_time_1e10_W_per_m_K2_s": {"300 K": 3.3, "600 K": 5.8, "900 K": 6.5}, "doping_at_that_power_factor_per_cm3": {"300 K": 5e+20, "600 K": 7e+20, "900 K": 9e+20}, "seebeck_coefficient_at_that_power_factor_microvolt_per_K": {"300 K": 34, "600 K": 43, "900 K": 44}, "overlap_of_these_bands_eV": 0.37}, "ground_state": {"method": "r²SCAN", "program": "dft", "energy_above_hull_meV_per_atom": 0, "magnetic_order": "none"}, "notes_on_the_results": {"notes": ["The bands are r²SCAN's, corrected by a fit to HSE06's own levels at 54 k-points. Near the edges the fit misses a point that is left out of it by about 14 meV, on average.", "The bands have an overlap of 0.37 eV, against an overlap of 0.27 eV in r²SCAN with spin–orbit coupling. A narrow gap or an overlap can change much with the method, and these results with it. HSE06 was made self-consistent on a thin k-mesh, which can widen a narrow gap by about 0.05 eV.", "Within 0.3 eV of their top, the valence bands have maxima at the zone-boundary point k = (0.5, 0, 0) (one valley). Here k is in the reciprocal axes of the conventional cell. Valleys with a barrier of under 15 meV between them count as one.", "If the real crystal has a gap, even HSE06 may leave it too narrow or closed, since the structure was relaxed without one, which can move the bonds that set it.", "The undoped crystal's own electrons and holes change the coefficient by 10 μV/K or more up to 10²⁰ per cm³ at 300 K, up to 10²⁰ at 600 K and up to 10²¹ at 900 K, and the second set's often at heavier doping and lower temperature too. Those values, of which some even have their sign reversed, hang on the overlap, and on giving electrons and holes the same relaxation time.", "The undoped values hang on the overlap, and the coefficient above all on the assumption that electrons and holes have the same relaxation time. At 600 K the two sets disagree even in its sign, so the bands alone don't settle it.", "The highest power factor is sought among the dopings of 10¹⁷ to 10²¹ per cm³ that give the coefficient the carriers' own sign, and leave the Fermi level within 0.5 eV of the overlap. At 300, 600 and 900 K its coefficient is under 100 μV/K in size, so the carriers' own conduction of heat would leave a poor thermoelectric."]}, "run_times": {"this_property": ["r²SCAN+SOC single point with band energies, 15 runs (11 atoms, 270 k-points): from 54 s (bands at 60 k-points) to 4.8 min (bands at 66 k-points) on 16 vCPUs, summing to 34 min.", "Gaussian-process model of a hybrid's correction to the bands, 4 runs: 3 to 5 s each on 4 vCPUs (AMD EPYC), summing to 16 s.", "HSE06+SOC single point with band energies, 7 runs (11 atoms, 30 k-points, bands at 6 k-points, light settings): 98 s to 4.2 min each on 32 vCPUs, summing to 24 min.", "BoltzTraP2, band interpolation and Boltzmann transport (11 atoms, 18 bands, 717 irreducible k-points): 45 s on 4 vCPUs (AMD EPYC).", "BoltzTraP2, band interpolation and search for valleys (11 atoms, 18 bands, 717 irreducible k-points): 30 s on 4 vCPUs (AMD EPYC).", "Together these used 22 vCPU-hours."]}}